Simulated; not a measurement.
{"formula": "Rb2WF8", "space_group": "Imm2", "property": "electric field gradients and quadrupole couplings", "method": {"name": "r²SCAN", "program": "dft", "known_error": "In our tests on 74 crystals, 83 quadrupole couplings of various elements lay typically 10% from the measured ones, and within 25% four times in five, though small ones can be far off."}, "notes": ["The gradients are for atoms at rest. Vzz is the tensor's principal value of largest size. A coupling is the size of eQVzz/h, for the isotope's tabulated quadrupole moment Q (Stone, IAEA, INDC(NDS)-0833, 2021). A site's number counts its element's sites in the structure's order.", "Spin–orbit coupling is left out, which can move the gradients at and beside W. In our tests it moved some heavy elements' by next to nothing, and Bi's in Bi₂Se₃ by over half.", "We haven't compared a gradient at W with measurement, so the known error doesn't cover it.", "The remaining notes are on the crystal's structure and ground state.", "The gap of a halide in r²SCAN is typically 25 to 35% too narrow, by our tests."], "caution": "The crystal's structure or ground state is in some doubt; see the notes after the results.", "structure": {"cell": {"a": 6.123, "b": 11.796, "c": 4.984}, "sites": [["Rb", "4d", 0, 0.3067, 0], ["W", "2a", 0, 0, 0.314], ["F", "4c", 0.2394, 0, 0.5575], ["F", "4d", 0, 0.1519, 0.5006], ["F", "8e", 0.1947, 0.0965, 1.1105]], "relaxed_in": "r²SCAN", "starting_structure": "a guess, made by putting other elements into another crystal's structure, and relaxing or resizing it with learned potentials"}, "values": {"sites": {"Rb": {"Vzz_1e21_V_per_m2": -5.33, "asymmetry": 0.8, "Vzz_axis": "at 38° to its shortest bond (to F)", "isotope": "87Rb", "quadrupole_coupling_size_MHz": 17.2, "highest_NQR_line_MHz": 9.47}, "W": {"Vzz_1e21_V_per_m2": 18.6, "asymmetry": 0.74}, "F1": {"Vzz_1e21_V_per_m2": 11.9, "asymmetry": 0.52}, "F2": {"Vzz_1e21_V_per_m2": 15.1, "asymmetry": 0.03}, "F3": {"Vzz_1e21_V_per_m2": 13.7, "asymmetry": 0.42}}}, "ground_state": {"method": "r²SCAN", "program": "dft", "energy_above_hull_meV_per_atom": 0, "magnetic_order": "none"}, "notes_on_the_results": {"notes": ["The remaining notes are on the crystal's structure and ground state.", "The crystal's relaxation moved far from the starting structure."]}, "run_times": {"this_property": ["r²SCAN single point with electric field gradients (11 atoms, 240 k-points): 18 s on 4 vCPUs (Intel Xeon)."]}}